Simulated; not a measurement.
{"formula": "KLiCoCl4", "space_group": "P2_1/m", "property": "refractive index and optical absorption", "method": {"name": "r²SCAN+U+rVV10 by independent particles, moved to HSE06's gap, without excitons, local fields, phonons or spin–orbit coupling", "program": "dft", "known_error": "We have no test on magnets, and in our tests on 54 other crystals with direct gaps over 1.2 eV, it missed the refractive index measured below the gap by 3% on average."}, "notes": ["In a magnet one shift for all transitions is crude, and those within an ion's own shell, which colour many such crystals, are missing.", "The onsets share the error of HSE06's gap. In our tests on 44 magnetic insulators of 3d metals, HSE06 missed the measured gap, mostly an edge of absorption, by 0.7 eV on average, and was usually too wide.", "Coordinates of k are in the reciprocal axes of the conventional cell.", "The remaining notes are on the crystal's structure and ground state.", "In our tests on five chlorides and bromides, the gap in r²SCAN with a U was up to 1.5 eV too narrow.", "r²SCAN+U+rVV10 can choose the wrong magnetic order, or give one to a crystal that really has none."], "structure": {"cell": {"a": 6.138, "b": 6.948, "c": 8.204, "beta": 104.01}, "sites": [["K", "2e", 0.227, 0.25, 0.0744], ["Li", "2e", 0.288, 0.25, 0.6428], ["Co", "2e", 0.7959, 0.25, 0.6672], ["Cl", "2e", 0.5032, 0.25, 0.4392], ["Cl", "2e", 0.6157, 0.25, 0.883], ["Cl", "4f", 0.0508, 0.0057, 0.7227]], "relaxed_in": "r²SCAN+U+rVV10 (U = 2.3 eV on Co)", "starting_structure": "a calculated one from the Alexandria database"}, "values": {"refractive_index_at_long_wavelengths": 1.66, "electronic_permittivity": 2.75, "refractive_index_at_589_nm": 1.68, "refractive_index_at_589_nm_by_polarisation": {"along b": 1.67, "at 15° from c": 1.67, "at 29° from a": 1.71}, "birefringence_at_long_wavelengths": 0.035, "birefringence_at_589_nm": 0.038, "abbe_number": 42, "onset_of_direct_absorption_at_1_per_μm_eV": 4.74, "onset_above_band_gap_eV": 0.16, "onset_of_direct_absorption_at_10_per_μm_eV": 5.69, "direct_absorption_at_589_nm_per_μm": 0, "efficiency_of_an_ideal_solar_cell_0.5_μm_thick_by_direct_absorption_percent": 0.0}, "ground_state": {"method": "r²SCAN+U+rVV10", "program": "dft", "energy_above_hull_meV_per_atom": 67, "magnetic_order": "antiferromagnetic"}, "notes_on_the_results": {"notes": ["Every transition is moved up by 1.12 eV, which makes the least direct gap 4.63 eV, as in HSE06. The band gap in HSE06 is 4.58 eV, and without phonons nothing is absorbed between the two.", "The transition across r²SCAN+U+rVV10's least direct gap, at the zone-boundary point k = (0, 0, 0.5), is forbidden or nearly so: its Kane energy 2|p|²/m is under 0.01 eV. The first transition at that point whose mean Kane energy is 1 eV or more lies 2.69 eV higher.", "Some polarisation reaches 1 per μm at 4.71 eV, and at 4.91 eV all of them do, a spread of 0.21 eV. The first polarisation lies along b and the last at 30° from c, 90° apart.", "Up to 12 eV, the mean ε₂, smoothed by 0.1 eV, has peaks of 0.78 at 5.8 eV, 1.7 at 8.4 eV and 4.2 at 11.1 eV."]}, "run_times": {"this_property": ["HSE06 single point with band energies (14 atoms, 3×3×3 k-mesh, bands at 7 k-points, spin-polarised): 50 s on 16 vCPUs (Intel Xeon).", "r²SCAN+U+rVV10 single point with independent-particle optics (14 atoms, 120 k-points, 60-point k-mesh for the optics, 130 bands, k·p interpolation between the k-points, spin-polarised): 41 s on 16 vCPUs (AMD EPYC).", "r²SCAN+U+rVV10 single point with independent-particle optics (14 atoms, 120 k-points, 1 k-point for the optics, 42 empty bands, spin-polarised): 1.8 min on 16 vCPUs (Intel Xeon).", "Together these used 52 vCPU-minutes."]}}